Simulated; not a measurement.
{"formula": "CaYAu4Zn2", "space_group": "P4/mmm", "property": "electric field gradients and quadrupole couplings", "method": {"name": "r²SCAN", "program": "dft", "known_error": "These runs use's own PAW data, which differ from the ground state's."}, "notes": ["The gradients are for atoms at rest. Vzz is the tensor's principal value of largest size. A coupling is the size of eQVzz/h, for the isotope's tabulated quadrupole moment Q (Stone, IAEA, INDC(NDS)-0833, 2021). A site's number counts its element's sites in the structure's order.", "Spin–orbit coupling is left out, which can move the gradients at and beside Au. In our tests it moved some heavy elements' by next to nothing, and Bi's in Bi₂Se₃ by over half."], "caution": "Some of these results are doubtful; see the notes after them.", "structure": {"cell": {"a": 4.795, "c": 6.791}, "sites": [["Ca", "1a", 0, 0, 0], ["Y", "1d", 0.5, 0.5, 0.5], ["Au", "4i", 0, 0.5, 0.2512], ["Zn", "1b", 0, 0, 0.5], ["Zn", "1c", 0.5, 0.5, 0]], "relaxed_in": "r²SCAN", "starting_structure": "a calculated one from the Open Quantum Materials Database"}, "values": {"sites": {"Ca": {"Vzz_1e21_V_per_m2": 0.25, "asymmetry": 0.0, "isotope": "43Ca", "quadrupole_coupling_size_MHz": 0.246, "highest_NQR_line_MHz": 0.053}, "Y": {"Vzz_1e21_V_per_m2": -0.96, "asymmetry": 0.0}, "Au": {"Vzz_1e21_V_per_m2": -1.88, "asymmetry": 0.75, "Vzz_axis": "at right angles to c", "isotope": "197Au", "quadrupole_coupling_size_MHz": 24.9, "highest_NQR_line_MHz": 13.6}, "Zn1": {"Vzz_1e21_V_per_m2": 0.7, "asymmetry": 0.0, "isotope": "67Zn", "quadrupole_coupling_size_MHz": 2.07, "highest_NQR_line_MHz": 0.622}, "Zn2": {"Vzz_1e21_V_per_m2": -1.02, "asymmetry": 0.0, "isotope": "67Zn", "quadrupole_coupling_size_MHz": 3.0, "highest_NQR_line_MHz": 0.9}}}, "ground_state": {"method": "r²SCAN", "program": "dft", "energy_above_hull_meV_per_atom": 106, "magnetic_order": "none"}, "notes_on_the_results": {"notes": ["At Au, a coarser mesh of k-points changes the gradient by 14%.", "By Löwdin's projections in the DFT code, Au's d orbitals hold 9.70 electrons, and dxy + dx²−y² − (dxz + dyz)/2 − dz² is +0.02, with z along the axis of Vzz. These counts move charge from anions to cations, so they compare only between sites with like neighbours, and to about 0.03 electron. A positive imbalance makes Vzz more positive, but uneven p orbitals, which aren't counted, often outweigh it.", "The gradient at Au is less sure than the known error says. Those of linear gold(I) were 11 to 38% too small, and those of square-planar gold(III) up to 1.9 mm/s off, most of all where the measured one is near zero.", "At Ca, Y, Zn1 and Zn2, a coarser mesh of k-points may change the gradient by up to a quarter, or by 0.04 × 10²¹ V/m² where it is small."]}, "run_times": {"this_property": ["r²SCAN single point with electric field gradients (8 atoms, 2,592 k-points): 1.8 min on 4 vCPUs (Intel Xeon).", "r²SCAN single point with electric field gradients on a coarser k-mesh as a check (8 atoms, 1,210 k-points): 43 s on 4 vCPUs (Intel Xeon).", "r²SCAN single point (8 atoms, 576 k-points): 22 s on 4 vCPUs (AMD EPYC).", "Together these used 12 vCPU-minutes."]}}